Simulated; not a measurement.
{"formula": "C8H5CuN2O2", "space_group": "P2_1/c", "property": "spin–orbit splittings at the band edges", "method": {"name": "r²SCAN with spin–orbit coupling", "program": "dft", "known_error": "In our tests on 11 semiconductors with no atom heavier than tellurium, r²SCAN's split-off energies were typically 5% under the measured ones (in Carrier and Wei, arXiv:cond-mat/0403409), while its gaps are usually too narrow, and its spin splittings have had only one test against measurement (Sakano et al., arXiv:1205.3005)."}, "notes": ["The bands, and so the gap, were made self-consistent with spin–orbit coupling, with no atom moved.", "The crystal has an inversion, which with time reversal keeps every level twofold, so no band's spins are split.", "The remaining notes are on the crystal's structure and ground state.", "r²SCAN binds monovalent Cu in oxides too weakly against divalent Cu and the metal, by about 0.1 eV for each Cu atom in our test against measurement. So it makes Cu₂O unstable against CuO and Cu, though the real one is stable.", "r²SCAN+rVV10 puts Cu's and Ag's filled d levels too high, so such a compound's gap is typically 0.6 to 1.1 eV too narrow, and can close."], "values": {"r²SCAN_gap_without_the_coupling_eV": 0.76, "r²SCAN_gap_with_the_coupling_eV": 0.75, "valence_top_at": "Γ", "conduction_bottom_at": "Γ", "valence_spin_splitting_meV": 0, "valence_spin_splitting_coefficient_α_eV_Å": 0, "conduction_spin_splitting_meV": 0, "conduction_spin_splitting_coefficient_α_eV_Å": 0}, "structure": {"cell": {"a": 6.97, "b": 7.736, "c": 12.71, "beta": 101.94}, "sites": [["Cu", "4e", 0.0484, 0.0278, 0.0989], ["C", "4e", 0.1657, 0.0079, 0.3516], ["C", "4e", 0.1713, 0.7104, 0.0306], ["C", "4e", 0.2525, 0.0709, 0.4583], ["C", "4e", 0.2543, 0.5378, 0.0471], ["C", "4e", 0.3291, 0.2381, 0.4731], ["C", "4e", 0.3342, 0.0231, 0.6506], ["C", "4e", 0.4092, 0.2041, 0.0759], ["C", "4e", 0.4136, 0.1869, 0.6645], ["O", "4e", 0.1468, 0.099, 0.2685], ["O", "4e", 0.1654, 0.694, 0.6123], ["N", "4e", 0.1008, 0.7328, 0.4313], ["N", "4e", 0.1044, 0.6571, 0.8465], ["H", "4e", 0.0394, 0.7096, 0.7743], ["H", "4e", 0.3227, 0.1803, 0.9031], ["H", "4e", 0.3301, 0.5598, 0.2187], ["H", "4e", 0.4699, 0.0747, 0.0879], ["H", "4e", 0.4768, 0.232, 0.7448]], "relaxed_in": "r²SCAN+rVV10", "starting_structure": "a measured one from the Crystallography Open Database"}, "ground_state": {"method": "r²SCAN+rVV10", "program": "dft", "energy_above_hull_meV_per_atom": 239, "magnetic_order": "none"}, "notes_on_the_results": {"notes": ["Without the coupling, neither edge is a threefold level that lies clear of the other bands, so no split-off energy is given.", "The remaining notes are on the crystal's structure and ground state.", "Its volume ends 7% smaller than in the measured structure from which it began. The calculation leaves out thermal and zero-point expansion."]}, "run_times": {"this_property": ["r²SCAN single point, 2 runs (72 atoms): 9 s (18 k-points) and 20 s (75 k-points) on 16 vCPUs (AMD EPYC).", "r²SCAN single point with band energies, 2 runs (72 atoms, 36 k-points): 14 s (bands at 5 k-points) and 46 s (bands at 96 k-points) on 16 vCPUs (AMD EPYC).", "r²SCAN+SOC single point with band energies (72 atoms, 24 k-points, with a search for the band edges over many further k-points): 56 s on 16 vCPUs (AMD EPYC).", "Together these used 39 vCPU-minutes."]}}